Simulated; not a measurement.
{"formula": "CaMg2", "space_group": "P6_3/mmc", "property": "phonon-limited electrical resistivity", "method": {"name": "Harmonic phonons and their coupling to the electrons by linear response in r²SCAN, without spin–orbit coupling, and then the Boltzmann equation, whose result our own script scales to the converged plasma energy", "program": "dft", "known_error": "In our tests it gave 0.35 to 1.6 times the measured resistivities of 37 compounds, and typically 0.85 times."}, "notes": ["The mesh of phonons stands for a supercell 12 Å wide. The electrons' smearing of 0.4 eV, with which the phonons were calculated, can hide a weak charge-density wave. For the sums over the Fermi surface, the phonons and their coupling were interpolated onto a much denser mesh.", "The resistivity that is given without an axis is the inverse of the conductivity's mean over directions, the mean free path is a mean too, and the plasma energy a root mean square.", "In our tests on 20 superconductors, λ in r²SCAN was typically 1.5 times the value inferred from experiment."], "caution": "Some of these results are doubtful; see the notes after them.", "values": {"resistivity_300K_microohm_cm": 12, "resistivity_by_axis_300K_microohm_cm": {"a": 13, "c": 12}, "resistivity_rise_300K_percent_per_K": 0.37, "resistivity_77K_microohm_cm": 1.7, "resistivity_of_8nm_wire_along_best_of_three_axes_300K_microohm_cm": 28, "current_weighted_mean_free_path_300K_nm": 14, "drude_lifetime_300K_fs": 22, "electronic_thermal_conductivity_by_wiedemann_franz_300K_W_per_m_K": 59, "plasma_energy_eV": 4.2, "plasma_energy_by_axis_eV": {"a": 4.2, "c": 4.4}, "root_mean_square_fermi_speed_1e6_m_per_s": 0.6, "states_of_both_spins_at_fermi_level_per_eV_per_atom": 0.54, "electron_phonon_coupling_lambda": 0.21, "transport_electron_phonon_coupling": 0.19, "phonon_energy_below_which_half_of_the_transport_coupling_lies_meV": 20, "phonon_energy_below_which_half_of_the_resistivity_at_77K_lies_meV": 17}, "structure": {"cell": {"a": 6.232, "c": 10.083}, "sites": [["Ca", "4f", "1/3", "2/3", 0.0619], ["Mg", "2a", 0, 0, 0], ["Mg", "6h", 0.8315, 0.663, 0.25]], "relaxed_in": "r²SCAN", "starting_structure": "a measured one from the Crystallography Open Database"}, "ground_state": {"method": "r²SCAN", "program": "dft", "energy_above_hull_meV_per_atom": 0, "magnetic_order": "none"}, "notes_on_the_results": {"notes": ["In μΩ cm, the resistivity is 1207 times the transport coupling, λ_tr, over the square of the plasma energy in eV, times 0.95 for how fully 300 K excites the phonons, and times 1.00 for the rest: the current favours the states that scatter least, and the bands change within kT of the Fermi level. The rise with temperature and the value at 77 K are by Ziman's formula, which at 77 K lay 10 to 80% above the full Boltzmann equation in our tests.", "The wire is a square one along c, the best of three directions at right angles, whose walls scatter every electron diffusely. Wires in other directions may differ: in our two tests on cubic metals, they gave up to 7% more in NiAl, and about twice as much in ReO₃.", "The mean free path isn't scaled to the converged plasma energy, and its convergence with the mesh for the Fermi surface wasn't checked. With an eighth of the points on the mesh for the Fermi surface, the resistivity comes out 1% lower, and the wire's differs by under 1%. The full mesh's density of states is within 3% of the converged one. The phonons' own mesh wasn't refined."]}, "run_times": {"this_property": ["r²SCAN single point, 2 runs (12 atoms): 7 s (48 k-points) and 16 s (320 k-points) on 4 vCPUs (AMD EPYC).", "r²SCAN relaxation, 2 runs (12 atoms, 4 steps): 7 s (144 k-points) and 10 s (320 k-points) on 16 vCPUs (AMD EPYC).", "r²SCAN DFPT electron–phonon coupling with its ground state, Boltzmann resistivity and Eliashberg equations (12 atoms, 6×6×6 k-mesh, 2×2×2 q-mesh, 14×14×14 fine k- and q-mesh): 14 min on 60 vCPUs (AMD EPYC).", "Together these used 15 vCPU-hours."]}}